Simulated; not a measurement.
{"formula": "UN", "space_group": "R-3m", "property": "an error bar on a formation energy", "method": {"name": "BEEF-vdW's ensemble, starting from the crystal as relaxed in r²SCAN", "program": "VASP 6.6.1", "settings": {"compare": "elements"}, "run_in": "BEEF-vdW", "as_run": ["Energies in BEEF-vdW, by VASP. Each spread is one standard deviation over its ensemble of functionals, with the structures and densities held.", "The crystal was relaxed again in BEEF-vdW, from its ground state's magnetic order, and its volume grew by 0.2%."], "by_quantity": ["formation energy: BEEF-vdW, with its ensemble's spread"], "in_general": "The crystal, its elements and competing phases are relaxed in BEEF-vdW, which has an ensemble of variants (Wellendorff et al., 2012). All variants are GGAs with the same dispersion, so their spread misses shared errors. Of our 124 nonmagnetic compounds, 65% had a measured enthalpy within one spread. BEEF-vdW's formation enthalpies averaged 0.18 eV per atom too shallow for insulators, 0.12 for carbides, nitrides and borides, and about right for intermetallics. VASP gives the energies, their parts, forces and stresses, and ASE makes the ensemble's members from the parts. Our own scripts step the structures to their minima, take differences between phases, and work out the members' spread and shares."}, "notes": ["Energies in BEEF-vdW, by VASP. Each spread is one standard deviation over its ensemble of functionals, with the structures and densities held.", "It wasn't set against any competing phase.", "All the ensemble's functionals are GGAs, so its spread leaves out what a U or exact exchange would do to d or f electrons with moments. Our 124 test compounds had no moments."], "structure": {"cell": {"a": 3.412, "c": 8.805}, "sites": [["U", "3a", 0, 0, 0], ["N", "3b", 0, 0, 0.5]], "relaxed_in": "r²SCAN", "starting_structure": "a measured one from the Crystallography Open Database"}, "values": {"formation_energy_in_BEEF-vdW_in_eV_per_atom": -1.305, "spread_of_the_formation_energy_over_BEEF-vdW's_ensemble_in_eV_per_atom": 0.296}, "notes_on_the_results": {"notes": ["The crystal was relaxed again in BEEF-vdW, from its ground state's magnetic order, and its volume grew by 0.2%.", "Formation energy: −1.305 eV per atom, with a spread of 0.296, from α-U (space group Cmcm) and N₂ molecules."], "on_the_method": {"uncertainty_of_the_calculation": {"formation energy": "0.3 eV per atom"}}}, "run_times": {"this_calculation": ["VASP, BEEF-vdW single point (4 atoms, 81 k-points, spin-polarised, light settings): 23 s on 16 vCPUs (AMD EPYC).", "The learned potential PET-OMat, finite-difference Hessian to precondition DFT's relaxation, 2 runs (4 atoms): 10 s each on 4 vCPUs (AMD EPYC).", "VASP, BEEF-vdW relaxation, 2 runs (4 atoms, spin-polarised): 2.1 min (432 k-points, 4 steps) and 8.3 min (2,048 k-points, 3 steps) on 16 vCPUs.", "VASP, BEEF-vdW single point with its error ensemble, 3 runs: from 79 s (2 atoms, 2,880 k-points) to 3.0 min (2 atoms, 1 k-point) on 16 vCPUs, summing to 7.0 min.", "Together these used 4.8 vCPU-hours."]}}